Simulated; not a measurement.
{"material": "amorphous Ta₀.₈Y₀.₂O₂.₃ on Si", "family": "amorphous insulators on silicon, germanium and other cubic channels", "design": {"channel": "Si", "host": "Ta", "guest": "Y", "share": 0.2, "nitrogen": 0}, "what": "one periodic stack of amorphous Ta₀.₈Y₀.₂O₂.₃ and Si(001), with two interfaces", "formula": "Ta27Y7O94Si88", "method": "A stack is periodic, with two abrupt interfaces on Si(001), and has no native oxide, interlayer, hydrogen or fixed charge. The insulator has just enough extra anions to take the electrons of the faces' cut bonds. The insulator was melted and quenched between the faces by the learned potential PET-MAD, with every mass set to 25 u, under restraints that keep the channel whole, its back bonds free of anions, the anions apart and the film unpolarised. Then r²SCAN relaxed it for up to about eight steps at one k-point, with the channel's inner planes held, and lined up the two sides by the potentials at their atoms. The insulator's edges are medians over 6 cells of the glass alone, which PET-MAD quenched and r²SCAN relaxed. They are from PBE0 with 1/ε∞ of exact exchange, in one snapshot of PET-MAD's zero-point and 300 K vibrations. The channel's edges are HSE06's at r²SCAN's lattice, with the valence edge raised as spin–orbit coupling raises r²SCAN's. The code is our DFT code, but for the channel's lattice and spin–orbit shift and the glass's ε∞, which are VASP's.", "check_against_measurements": {"summary": "This method failed its check, against internal photoemission from one group on 12 channels and photoemission from seven groups on silicon. Between channels, a change in the insulator's conduction edge over the channel's valence edge was 0.68 eV off (root mean square), where 0.5 was allowed and predicting no change gives 0.70. A change of insulator was 0.69 eV off for electrons, against 0.64, and 0.87 for holes, against 0.92. Without silica, both were about twice as far off as predicting no change. Against internal photoemission, the conduction edges of insulators other than silica lay 0.5 eV too low on silicon, on average, and 0.5 eV too high on germanium. Barriers for holes were 0.7 eV too high on average, and Al₂O₃'s and HfO₂'s on silicon 0.9 to 2.3 eV too high. Nine of the alloy channels weren't compared, SiGe among them. The channel's gap, which the barrier for electrons subtracts, is unchecked, as are the density, the permittivity and the bonds.", "properties": {}}, "caveats": ["The potential feels no long-range field, and it sets where the ions near the interface end up, and so the interface's dipole. Melting eight pairs again in r²SCAN moved their mean barriers by up to 0.7 eV, and the standard errors leave that out.", "A stack has a gap if r²SCAN gives it over 0.3 eV at its one k-point. The others are averaged in, and the mean is unsound if they are the majority.", "By our own rule, a cell is partly crystallised if its cations' strongest Bragg peak is over half a perfect crystal's. Glassy ones have 0.15 to 0.4 of it, and some lie between.", "The hybrid's gaps of these glasses can miss those of real films by about 2 eV either way. Silica's is 9.9 eV against a measured 8.9 (Afanas'ev and Stesmans, 2000)."], "against_photoemission": "This very pair wasn't compared. In the check's Ta₂O₅ on Si, the barrier for holes is 0.53 eV above one group's measured value. This design may miss by another amount.", "this_stack": {"electron_barrier_ev": 0.542, "hole_barrier_ev": 3.91, "r2scan_gap_at_one_k_point_ev": 0.793}, "mean_of_all_stacks": {"electron_barrier_ev": 0.759, "hole_barrier_ev": 3.694, "percent_with_a_gap": 90.0}, "partly_crystallised": false, "strongest_bragg_peak_of_the_cations": 0.375, "mean_atom_of_the_channel_faces": {"bonds_to_insulator_anions": 2.0, "bonds_to_insulator_cations": 0.0, "bonds_along_the_face": 0.0, "share_with_under_four_bonds": 0.0}, "largest_force_left_ev_angstrom": 0.072, "quench_ps": 13.8, "structure_from_learned_potential": {"lattice_angstrom": [[10.88, 0.0, 0.0], [0.0, 10.88, 0.0], [0.0, 0.0, 32.756]], "sites_fractional": [["Si", 0.0283, 0.0235, 0.4139], ["Si", 0.222, 0.2372, 0.4132], ["Si", 0.9802, 0.4765, 0.4189], ["Si", 0.2627, 0.7807, 0.4168], ["Si", 0.4739, 0.98, 0.4155], ["Si", 0.7739, 0.271, 0.4156], ["Si", 0.5279, 0.5157, 0.4147], ["Si", 0.7242, 0.7296, 0.4192], ["Si", 0.116, 0.3765, 0.3724], ["Si", 0.3738, 0.1295, 0.3751], ["Si", 0.1288, 0.8802, 0.3717], ["Si", 0.3724, 0.6259, 0.3781], ["Si", 0.633, 0.377, 0.3728], ["Si", 0.8769, 0.1255, 0.3746], ["Si", 0.6216, 0.8725, 0.3758], ["Si", 0.8744, 0.626, 0.3779], ["Si", 0.9975, 0.2485, 0.3311], ["Si", 0.2533, 0.0047, 0.3313], ["Si", 0.9987, 0.7495, 0.334], ["Si", 0.2501, 0.5017, 0.3339], ["Si", 0.5019, 0.2515, 0.3333], ["Si", 0.7486, 0.9985, 0.3341], ["Si", 0.4966, 0.7478, 0.3334], ["Si", 0.7553, 0.5043, 0.3322], ["Si", 0.125, 0.125, 0.2906], ["Si", 0.375, 0.375, 0.2906], ["Si", 0.125, 0.625, 0.2906], ["Si", 0.375, 0.875, 0.2906], ["Si", 0.625, 0.125, 0.2906], ["Si", 0.875, 0.375, 0.2906], ["Si", 0.625, 0.625, 0.2906], ["Si", 0.875, 0.875, 0.2906], ["Si", 0.0, 0.0, 0.2491], ["Si", 0.25, 0.25, 0.2491], ["Si", 0.0, 0.5, 0.2491], ["Si", 0.25, 0.75, 0.2491], ["Si", 0.5, 0.0, 0.2491], ["Si", 0.75, 0.25, 0.2491], ["Si", 0.5, 0.5, 0.2491], ["Si", 0.75, 0.75, 0.2491], ["Si", 0.125, 0.375, 0.2076], ["Si", 0.375, 0.125, 0.2076], ["Si", 0.125, 0.875, 0.2076], ["Si", 0.375, 0.625, 0.2076], ["Si", 0.625, 0.375, 0.2076], ["Si", 0.875, 0.125, 0.2076], ["Si", 0.625, 0.875, 0.2076], ["Si", 0.875, 0.625, 0.2076], ["Si", 0.0, 0.25, 0.1661], ["Si", 0.25, 0.0, 0.1661], ["Si", 0.0, 0.75, 0.1661], ["Si", 0.25, 0.5, 0.1661], ["Si", 0.5, 0.25, 0.1661], ["Si", 0.75, 0.0, 0.1661], ["Si", 0.5, 0.75, 0.1661], ["Si", 0.75, 0.5, 0.1661], ["Si", 0.125, 0.125, 0.1245], ["Si", 0.375, 0.375, 0.1245], ["Si", 0.125, 0.625, 0.1245], ["Si", 0.375, 0.875, 0.1245], ["Si", 0.625, 0.125, 0.1245], ["Si", 0.875, 0.375, 0.1245], ["Si", 0.625, 0.625, 0.1245], ["Si", 0.875, 0.875, 0.1245], ["Si", 0.9936, 0.0033, 0.0843], ["Si", 0.2569, 0.2465, 0.0829], ["Si", 0.0012, 0.4951, 0.0842], ["Si", 0.2592, 0.7437, 0.0844], ["Si", 0.5016, 0.9971, 0.0821], ["Si", 0.7509, 0.2504, 0.0816], ["Si", 0.5008, 0.4957, 0.0811], ["Si", 0.7513, 0.75, 0.0824], ["Si", 0.1288, 0.3717, 0.0441], ["Si", 0.378, 0.1191, 0.0393], ["Si", 0.1259, 0.8723, 0.0502], ["Si", 0.3755, 0.6195, 0.0388], ["Si", 0.6237, 0.3677, 0.0377], ["Si", 0.8775, 0.1286, 0.0393], ["Si", 0.6275, 0.8746, 0.0396], ["Si", 0.8758, 0.6174, 0.043], ["Si", 0.0305, 0.2326, 0.9999], ["Si", 0.2208, 0.0075, 0.006], ["Si", 0.0303, 0.7269, 0.0099], ["Si", 0.2245, 0.5119, 0.9995], ["Si", 0.5204, 0.2197, 0.995], ["Si", 0.7346, 0.0201, 0.9987], ["Si", 0.5235, 0.7257, 0.9994], ["Si", 0.7336, 0.5162, 0.9997], ["O", 0.8094, 0.7374, 0.9108], ["Ta", 0.9098, 0.8742, 0.9247], ["O", 0.3607, 0.284, 0.5292], ["Y", 0.2834, 0.7154, 0.6051], ["O", 0.6203, 0.6957, 0.6741], ["Ta", 0.788, 0.0229, 0.662], ["Ta", 0.0163, 0.2457, 0.6398], ["O", 0.5416, 0.9291, 0.7138], ["O", 0.2638, 0.5734, 0.7845], ["O", 0.0487, 0.5262, 0.4587], ["Y", 0.153, 0.9434, 0.7881], ["O", 0.603, 0.3958, 0.6062], ["O", 0.1735, 0.5296, 0.7091], ["O", 0.3906, 0.1424, 0.8393], ["O", 0.1269, 0.8253, 0.6393], ["Ta", 0.3778, 0.8574, 0.7275], ["Ta", 0.5339, 0.8221, 0.642], ["O", 0.1672, 0.5351, 0.858], ["O", 0.0531, 0.7738, 0.8901], ["O", 0.2499, 0.9229, 0.9663], ["O", 0.3833, 0.361, 0.7968], ["O", 0.694, 0.8561, 0.775], ["O", 0.4849, 0.4317, 0.4533], ["Ta", 0.1137, 0.6244, 0.7563], ["O", 0.2648, 0.3147, 0.453], ["O", 0.7677, 0.0535, 0.7205], ["O", 0.089, 0.745, 0.8047], ["O", 0.3367, 0.0778, 0.9115], ["O", 0.9781, 0.9641, 0.4568], ["O", 0.3065, 0.5897, 0.4738], ["Ta", 0.7796, 0.5545, 0.9004], ["O", 0.5206, 0.1425, 0.7606], ["O", 0.7966, 0.9666, 0.9568], ["Ta", 0.4831, 0.7263, 0.8958], ["Ta", 0.7048, 0.3444, 0.6488], ["O", 0.9804, 0.7234, 0.502], ["O", 0.8708, 0.3542, 0.6357], ["O", 0.4317, 0.4846, 0.6988], ["O", 0.689, 0.9179, 0.6341], ["O", 0.7789, 0.4825, 0.9529], ["O", 0.9623, 0.5317, 0.8941], ["Ta", 0.5112, 0.3401, 0.5585], ["Ta", 0.5666, 0.5895, 0.7159], ["O", 0.3798, 0.7849, 0.6669], ["Ta", 0.2292, 0.9415, 0.9078], ["O", 0.8621, 0.1939, 0.8685], ["O", 0.4574, 0.7028, 0.7405], ["O", 0.5245, 0.0373, 0.4588], ["Ta", 0.2786, 0.4418, 0.6758], ["O", 0.1072, 0.2296, 0.8726], ["Ta", 0.8971, 0.8711, 0.4962], ["O", 0.3052, 0.0033, 0.7005], ["O", 0.6329, 0.266, 0.528], ["O", 0.7522, 0.3014, 0.7916], ["O", 0.6104, 0.605, 0.9018], ["O", 0.1276, 0.1283, 0.4284], ["O", 0.6725, 0.4404, 0.6928], ["O", 0.5825, 0.2397, 0.8745], ["O", 0.4011, 0.2445, 0.6011], ["Y", 0.1096, 0.3905, 0.9117], ["O", 0.0047, 0.5267, 0.7858], ["O", 0.1754, 0.7623, 0.4563], ["O", 0.7506, 0.9944, 0.5067], ["Ta", 0.421, 0.2243, 0.8943], ["O", 0.1744, 0.9863, 0.8537], ["O", 0.3034, 0.5178, 0.6233], ["O", 0.4834, 0.754, 0.5949], ["O", 0.1291, 0.1197, 0.9926], ["O", 0.6243, 0.6217, 0.4306], ["Ta", 0.186, 0.1286, 0.7028], ["O", 0.8524, 0.6627, 0.8375], ["Y", 0.0727, 0.9969, 0.591], ["Ta", 0.3197, 0.4945, 0.8316], ["O", 0.8755, 0.9528, 0.8724], ["O", 0.9062, 0.0948, 0.6278], ["O", 0.6299, 0.622, 0.9933], ["O", 0.0009, 0.3006, 0.9581], ["O", 0.9484, 0.9283, 0.5469], ["O", 0.1481, 0.1034, 0.6463], ["Y", 0.2148, 0.3524, 0.5763], ["Y", 0.8045, 0.4928, 0.7962], ["O", 0.4673, 0.9912, 0.6298], ["O", 0.7517, 0.4352, 0.8598], ["O", 0.3597, 0.9309, 0.7781], ["O", 0.3324, 0.3631, 0.8784], ["O", 0.286, 0.276, 0.6959], ["O", 0.628, 0.1183, 0.9848], ["Ta", 0.6428, 0.0047, 0.7549], ["O", 0.8751, 0.3727, 0.4314], ["O", 0.0727, 0.2132, 0.5831], ["O", 0.2661, 0.9874, 0.5728], ["O", 0.0273, 0.2241, 0.6972], ["O", 0.4263, 0.6068, 0.8526], ["O", 0.1254, 0.6243, 0.9925], ["O", 0.1354, 0.3731, 0.6398], ["O", 0.7712, 0.792, 0.4611], ["Ta", 0.0564, 0.8398, 0.6916], ["O", 0.3717, 0.8783, 0.4292], ["O", 0.571, 0.8429, 0.8703], ["O", 0.4679, 0.4854, 0.5352], ["O", 0.4665, 0.2595, 0.95], ["O", 0.2235, 0.1451, 0.7653], ["O", 0.7143, 0.2011, 0.455], ["O", 0.6632, 0.5735, 0.7616], ["Ta", 0.7223, 0.2174, 0.8386], ["O", 0.248, 0.4501, 0.9561], ["Y", 0.7432, 0.8507, 0.8379], ["Ta", 0.343, 0.4288, 0.4887], ["Ta", 0.3776, 0.1909, 0.7867], ["O", 0.9935, 0.6995, 0.7188], ["O", 0.6884, 0.0605, 0.8152], ["Ta", 0.634, 0.1071, 0.4965], ["O", 0.2025, 0.7871, 0.7325], ["O", 0.0743, 0.9864, 0.7231], ["O", 0.5203, 0.0633, 0.5439], ["O", 0.9822, 0.8023, 0.971], ["O", 0.0544, 0.9963, 0.9187], ["O", 0.188, 0.7001, 0.5481], ["O", 0.9984, 0.0593, 0.8081], ["Ta", 0.1416, 0.6362, 0.4971], ["Ta", 0.0273, 0.654, 0.8528], ["O", 0.484, 0.7634, 0.953], ["Ta", 0.4068, 0.0722, 0.586], ["Ta", 0.0139, 0.0905, 0.8625], ["O", 0.6827, 0.1783, 0.657], ["O", 0.9008, 0.8921, 0.6742], ["O", 0.3176, 0.8005, 0.893], ["O", 0.1895, 0.4649, 0.5235]]}, "structure_after_r2scan": {"lattice_angstrom": [[10.88, 0.0, 0.0], [0.0, 10.88, 0.0], [0.0, 0.0, 32.756]], "sites_fractional": [["Si", 0.0292, 0.0262, 0.4124], ["Si", 0.2212, 0.2376, 0.4106], ["Si", 0.978, 0.4788, 0.4166], ["Si", 0.2648, 0.7827, 0.4149], ["Si", 0.4726, 0.9825, 0.4147], ["Si", 0.7775, 0.2722, 0.4124], ["Si", 0.5298, 0.5195, 0.4139], ["Si", 0.7244, 0.7331, 0.4179], ["Si", 0.1157, 0.379, 0.3715], ["Si", 0.374, 0.1307, 0.3742], ["Si", 0.1283, 0.8811, 0.3712], ["Si", 0.3729, 0.6268, 0.3778], ["Si", 0.632, 0.3783, 0.3725], ["Si", 0.8788, 0.126, 0.373], ["Si", 0.6217, 0.8762, 0.3757], ["Si", 0.8736, 0.6289, 0.3773], ["Si", 0.9991, 0.2498, 0.3302], ["Si", 0.2535, 0.0048, 0.3307], ["Si", 0.9991, 0.7501, 0.3333], ["Si", 0.2513, 0.5027, 0.3333], ["Si", 0.5025, 0.2522, 0.3326], ["Si", 0.749, 0.999, 0.3332], ["Si", 0.4975, 0.7491, 0.3332], ["Si", 0.7554, 0.5049, 0.3318], ["Si", 0.125, 0.125, 0.2906], ["Si", 0.375, 0.375, 0.2906], ["Si", 0.125, 0.625, 0.2906], ["Si", 0.375, 0.875, 0.2906], ["Si", 0.625, 0.125, 0.2906], ["Si", 0.875, 0.375, 0.2906], ["Si", 0.625, 0.625, 0.2906], ["Si", 0.875, 0.875, 0.2906], ["Si", 0.0, 0.0, 0.2491], ["Si", 0.25, 0.25, 0.2491], ["Si", 0.0, 0.5, 0.2491], ["Si", 0.25, 0.75, 0.2491], ["Si", 0.5, 0.0, 0.2491], ["Si", 0.75, 0.25, 0.2491], ["Si", 0.5, 0.5, 0.2491], ["Si", 0.75, 0.75, 0.2491], ["Si", 0.125, 0.375, 0.2076], ["Si", 0.375, 0.125, 0.2076], ["Si", 0.125, 0.875, 0.2076], ["Si", 0.375, 0.625, 0.2076], ["Si", 0.625, 0.375, 0.2076], ["Si", 0.875, 0.125, 0.2076], ["Si", 0.625, 0.875, 0.2076], ["Si", 0.875, 0.625, 0.2076], ["Si", 0.0, 0.25, 0.1661], ["Si", 0.25, 0.0, 0.1661], ["Si", 0.0, 0.75, 0.1661], ["Si", 0.25, 0.5, 0.1661], ["Si", 0.5, 0.25, 0.1661], ["Si", 0.75, 0.0, 0.1661], ["Si", 0.5, 0.75, 0.1661], ["Si", 0.75, 0.5, 0.1661], ["Si", 0.125, 0.125, 0.1245], ["Si", 0.375, 0.375, 0.1245], ["Si", 0.125, 0.625, 0.1245], ["Si", 0.375, 0.875, 0.1245], ["Si", 0.625, 0.125, 0.1245], ["Si", 0.875, 0.375, 0.1245], ["Si", 0.625, 0.625, 0.1245], ["Si", 0.875, 0.875, 0.1245], ["Si", 0.9932, 0.0034, 0.0843], ["Si", 0.2554, 0.2475, 0.0828], ["Si", 0.0009, 0.4954, 0.0841], ["Si", 0.2572, 0.7451, 0.0841], ["Si", 0.5007, 0.9978, 0.0821], ["Si", 0.75, 0.2508, 0.0815], ["Si", 0.5, 0.4966, 0.0812], ["Si", 0.75, 0.7505, 0.0824], ["Si", 0.1274, 0.372, 0.0435], ["Si", 0.376, 0.1192, 0.0391], ["Si", 0.1231, 0.8723, 0.0492], ["Si", 0.3737, 0.6196, 0.0387], ["Si", 0.6215, 0.3682, 0.0374], ["Si", 0.8761, 0.1286, 0.0392], ["Si", 0.6249, 0.8746, 0.0392], ["Si", 0.8741, 0.6175, 0.0429], ["Si", 0.0281, 0.2333, 1.0], ["Si", 0.2179, 0.0093, 0.0059], ["Si", 0.028, 0.725, 0.0094], ["Si", 0.2234, 0.5121, 0.9995], ["Si", 0.5184, 0.2193, 0.9953], ["Si", 0.731, 0.0217, 0.9996], ["Si", 0.521, 0.725, 0.9996], ["Si", 0.7304, 0.5183, 0.0001], ["O", 0.8047, 0.7406, 0.9077], ["Ta", 0.9057, 0.8773, 0.9252], ["O", 0.3509, 0.2803, 0.5262], ["Y", 0.2837, 0.7349, 0.6012], ["O", 0.6184, 0.711, 0.6742], ["Ta", 0.7926, 0.0332, 0.6638], ["Ta", 0.0137, 0.2569, 0.6373], ["O", 0.5429, 0.9451, 0.7143], ["O", 0.2615, 0.5704, 0.7826], ["O", 0.0452, 0.5314, 0.4568], ["Y", 0.1475, 0.9536, 0.7877], ["O", 0.6004, 0.37, 0.6029], ["O", 0.1702, 0.5476, 0.7059], ["O", 0.3892, 0.1399, 0.8402], ["O", 0.1307, 0.8316, 0.6383], ["Ta", 0.3791, 0.8771, 0.7265], ["Ta", 0.5357, 0.839, 0.6425], ["O", 0.1599, 0.5346, 0.8553], ["O", 0.0512, 0.7786, 0.8892], ["O", 0.2451, 0.9241, 0.9655], ["O", 0.3744, 0.3528, 0.7971], ["O", 0.6797, 0.8623, 0.7776], ["O", 0.4874, 0.4376, 0.4534], ["Ta", 0.1144, 0.6338, 0.756], ["O", 0.2671, 0.3175, 0.4498], ["O", 0.7794, 0.0487, 0.7233], ["O", 0.0915, 0.7492, 0.8043], ["O", 0.3293, 0.0804, 0.9113], ["O", 0.9768, 0.9677, 0.4556], ["O", 0.3029, 0.589, 0.4706], ["Ta", 0.7741, 0.5572, 0.9009], ["O", 0.5254, 0.1527, 0.7609], ["O", 0.7934, 0.9674, 0.9571], ["Ta", 0.4749, 0.7255, 0.8958], ["Ta", 0.7035, 0.3504, 0.6475], ["O", 0.9807, 0.7298, 0.5008], ["O", 0.8683, 0.3628, 0.6322], ["O", 0.4256, 0.5001, 0.6979], ["O", 0.6922, 0.9318, 0.635], ["O", 0.7771, 0.4848, 0.9526], ["O", 0.9576, 0.5382, 0.8931], ["Ta", 0.5064, 0.3243, 0.5543], ["Ta", 0.5608, 0.6022, 0.715], ["O", 0.3809, 0.8063, 0.6669], ["Ta", 0.2241, 0.9427, 0.9079], ["O", 0.8572, 0.1981, 0.8699], ["O", 0.455, 0.7198, 0.7398], ["O", 0.5197, 0.0425, 0.4587], ["Ta", 0.2736, 0.4572, 0.6735], ["O", 0.0991, 0.2341, 0.8719], ["Ta", 0.8949, 0.8768, 0.4949], ["O", 0.3013, 0.0178, 0.699], ["O", 0.6333, 0.2791, 0.5196], ["O", 0.7551, 0.3075, 0.791], ["O", 0.6062, 0.6059, 0.9001], ["O", 0.1282, 0.1302, 0.4277], ["O", 0.6661, 0.4622, 0.6867], ["O", 0.5767, 0.2475, 0.8735], ["O", 0.3815, 0.2487, 0.6002], ["Y", 0.1042, 0.3941, 0.9127], ["O", 0.0014, 0.5321, 0.781], ["O", 0.1765, 0.7659, 0.4548], ["O", 0.7471, 0.9983, 0.5074], ["Ta", 0.4165, 0.2265, 0.8948], ["O", 0.1676, 0.9901, 0.8534], ["O", 0.2988, 0.5354, 0.6219], ["O", 0.4872, 0.7733, 0.5948], ["O", 0.1278, 0.1214, 0.9913], ["O", 0.6255, 0.6252, 0.4303], ["Ta", 0.1804, 0.144, 0.7028], ["O", 0.8535, 0.6692, 0.8341], ["Y", 0.0688, 0.0039, 0.5906], ["Ta", 0.3138, 0.4904, 0.8307], ["O", 0.8707, 0.9563, 0.8721], ["O", 0.9011, 0.1072, 0.6264], ["O", 0.6301, 0.6255, 0.9906], ["O", 0.9979, 0.3001, 0.9576], ["O", 0.9509, 0.9352, 0.5456], ["O", 0.1423, 0.1125, 0.646], ["Y", 0.2142, 0.3656, 0.5743], ["Y", 0.8024, 0.4983, 0.7942], ["O", 0.4735, 0.011, 0.6311], ["O", 0.7499, 0.4387, 0.8587], ["O", 0.3588, 0.9638, 0.7764], ["O", 0.3252, 0.363, 0.8783], ["O", 0.2787, 0.29, 0.6936], ["O", 0.6261, 0.1191, 0.9835], ["Ta", 0.6478, 0.0155, 0.7573], ["O", 0.8754, 0.3738, 0.4302], ["O", 0.0747, 0.2208, 0.5821], ["O", 0.267, 0.9763, 0.5758], ["O", 0.0219, 0.2356, 0.6952], ["O", 0.4183, 0.6045, 0.852], ["O", 0.1236, 0.624, 0.9913], ["O", 0.1313, 0.3857, 0.6377], ["O", 0.7717, 0.7971, 0.4599], ["Ta", 0.0624, 0.8505, 0.6907], ["O", 0.3728, 0.8793, 0.429], ["O", 0.5621, 0.8441, 0.871], ["O", 0.4586, 0.4757, 0.5363], ["O", 0.4628, 0.26, 0.9501], ["O", 0.2155, 0.156, 0.764], ["O", 0.721, 0.1937, 0.4511], ["O", 0.6551, 0.5746, 0.7605], ["Ta", 0.7211, 0.2316, 0.8396], ["O", 0.2455, 0.4524, 0.9552], ["Y", 0.7363, 0.8523, 0.84], ["Ta", 0.3416, 0.4294, 0.4862], ["Ta", 0.3758, 0.1806, 0.7869], ["O", 0.9956, 0.715, 0.7188], ["O", 0.6904, 0.0717, 0.8159], ["Ta", 0.636, 0.114, 0.4935], ["O", 0.207, 0.8015, 0.7332], ["O", 0.072, 0.9975, 0.7225], ["O", 0.5183, 0.0968, 0.5465], ["O", 0.9777, 0.7965, 0.9692], ["O", 0.048, 0.9993, 0.9186], ["O", 0.1906, 0.7021, 0.5459], ["O", 0.9929, 0.0654, 0.8078], ["Ta", 0.1393, 0.6398, 0.4943], ["Ta", 0.0238, 0.6584, 0.8524], ["O", 0.4767, 0.76, 0.9527], ["Ta", 0.3991, 0.0787, 0.5872], ["Ta", 0.0086, 0.0937, 0.8627], ["O", 0.691, 0.189, 0.6641], ["O", 0.91, 0.9031, 0.6706], ["O", 0.3113, 0.8022, 0.8918], ["O", 0.1859, 0.4683, 0.5204]]}, "definitions": "The barrier for holes is the channel's valence edge less the insulator's, and that for electrons is the insulator's conduction edge less the channel's. By our own rule, the glass's valence edge passes over one filled level for every 20 anions, which in oxides usually puts it 0.2 to 0.7 eV under the highest, and with nitrogen can put it further. Its conduction edge passes over up to as many empty levels that are spread over fewer than ten atoms.", "run_times": ["r²SCAN and HSE06 on the channel's crystal in our DFT code (8 atoms): 26 s on 16 vCPUs (Intel Xeon).", "melt, quench and vibrations of the glass with PET-MAD, 6 runs (99 atoms): 1,159 to 2,492 s each on 4 vCPUs (AMD EPYC, Intel Xeon).", "r²SCAN relaxation of the glass in our DFT code, 6 runs (99 atoms): 208 to 518 s each on 16 vCPUs (AMD EPYC, Intel Xeon).", "levels of the glass in our DFT code, once with HSE06 and twice with dielectric-dependent PBE0, 6 runs (99 atoms): 199 to 825 s each on 16 vCPUs (AMD EPYC, Intel Xeon).", "melt and quench of the insulator on the channel with PET-MAD, 10 runs (216 atoms): 879 to 1,238 s each on 16 vCPUs (AMD EPYC).", "r²SCAN relaxation of the stack in our DFT code, 10 runs (216 atoms): 100 to 479 s each on 16 vCPUs (Intel Xeon)."]}